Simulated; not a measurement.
{"formula": "Mn2Pd5Au5", "space_group": "C2/m", "property": "Bader charges", "method": {"name": "r²SCAN, with Bader's analysis of the density", "program": "our DFT code", "known_error": "In our tests on over 100 crystals, our DFT code's and VASP's mean charges of an element differed by 0.01 e in the median, and by about 0.3 e at most, in perchlorates, where our DFT code's match a calculation with all the electrons."}, "notes": ["Sites are numbered by element in the order of the structure's list, and are given only where an element's atoms differ by 0.05 e or more.", "A Bader charge is not an oxidation state: in a salt it's usually smaller, and in an alloy it also counts how the atoms share the space.", "Our own script averages the atoms' charges, and gives any maximum of the density on a bond between two like atoms of a non-metal or metalloid to those atoms.", "Electrons between the atoms, as in an electride, count as an atom's unless the density has a maximum there.", "The values leave out spin–orbit coupling.", "The remaining notes are on the crystal's structure and ground state.", "r²SCAN can give a metal moments that are too large, or that the real one lacks, and can choose the wrong order."], "structure": {"cell": {"a": 11.926, "b": 3.999, "c": 8.941, "beta": 116.19}, "sites": [["Mn", "4i", 0.084, 0, 0.7462], ["Pd", "2a", 0, 0, 0], ["Pd", "4i", 0.1646, 0, 0.4984], ["Pd", "4i", 0.2559, 0, 0.2526], ["Au", "2d", 0, 0.5, 0.5], ["Au", "4i", 0.3336, 0, 0.9991], ["Au", "4i", 0.4152, 0, 0.7471]], "relaxed_in": "r²SCAN", "starting_structure": "a calculated one from the Alexandria database"}, "values": {"mean_charges_e": {"Mn": 1.06, "Pd": -0.11, "Au": -0.31}, "charges_of_unlike_sites_e": {"Pd1": -0.06, "Pd2": -0.12, "Pd3": -0.13, "Au1": -0.41, "Au2": -0.3, "Au3": -0.27}, "mean_basin_volumes_Å3": {"Mn": 10.8, "Pd": 15.8, "Au": 18.1}}, "ground_state": {"method": "r²SCAN", "program": "our DFT code", "energy_above_hull_meV_per_atom": 10, "magnetic_order": "ferromagnetic"}, "run_times": {"this_property": ["Our DFT code, r²SCAN single point with Bader charges (12 atoms, 648 k-points, spin-polarised): 80 s on 16 vCPUs (AMD EPYC)."]}}